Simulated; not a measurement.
{"film": "amorphous InGaZnO₄ (cooled at 270 K/ps)", "defect": "one H in an oxygen vacancy", "method": "Plane-wave PAW DFT in VASP 6.6.1, with the potentials In_d, Ga_d_GW, Zn, O and H, at 450 eV, in a periodic amorphous cell of about 72 metal atoms, made self-consistent at the one k-point (¼, ¼, ¼). Each run begins with a rough one in PBEsol, which in a charged cell gives a BRMIX warning, as it starts from neutral atoms. Every run is a single point at a structure that r²SCAN relaxed in our DFT code, in a cell that a learned potential had quenched. A defect's structure is a minimum from a search about one site. It needn't be the lowest there, nor its charge the stable one. The cell has one defect for about 100 O, and a uniform background cancels any charge. Its O are matched to the perfect film's by the least movement, which also names any vacant site, and a distance from the defect is from the nearest of that site and its H. r²SCAN and LAK are meta-GGAs, and HSE06 is a screened hybrid. A shift is a core electron's binding energy, as XPS sees it, less its element's mean in the perfect cell. An initial-state shift has no hole, and is that of the depth of r²SCAN's 1s level, for the metals too. A shift with the hole comes from the cost in total energy of taking an electron from one atom's O 1s, In 3d, Ga 2p or Zn 2p shell and out of the cell, while the valence electrons relax, without spin, and the atoms and the other core electrons are held. That cost less the 1s level's depth is set against its mean over eight O, or two atoms of that metal, drawn at random from the perfect cell, and the difference is added to the initial-state shift. A defect's cell is aligned with the perfect one on the levels of the half of the atoms that lie furthest from the defect. The atoms described are any hydroxyl's O, the nearest metal to any H on metal and, where electrons are trapped, the nearby metal or pair of metals whose spheres gain most s electrons in r²SCAN. Beside an H, those must also match the metals that hold the electrons in our DFT code. If that leaves no O or no metal, the most changed one is added, which is that within 4 Å whose 1s level the defect moves most, up or down. In, Ga and Zn count as bonded to O within 2.65, 2.35 and 2.5 Å, and to H within 2.45, 2.2 and 2.25, and H to O within 1.3.", "film's_making": "The film is modelled by 8 cubic, periodic and stoichiometric cells of 168 atoms, with no surface and no hydrogen of their own. A learned potential cooled each from a melt, at 270 K/ps from 1,900 to 700 K, at no pressure. r²SCAN relaxed the cells to zero pressure, though a cube keeps a shear stress of about 1 GPa, and aged them: it put a vacancy (neutral, and +2) or a proton at each O, or a hydride beside each metal atom, relaxed, undid that and relaxed again, and kept any form that was over 0.04 eV lower with no O–O or metal–metal bond. A wider search can still find lower ones. A sputtered or ALD film isn't made so, and its structure may differ.", "known_errors": "An initial-state shift can have the wrong sign beside a defect: in our first 450 or so defects, r²SCAN's hole added 0.4 to 1.0 eV at a hydroxyl, and took 0.3 to 1.0 eV from a metal with trapped electrons, 0.2 ± 0.1 from a hydride's metal and 0.1 ± 0.2 from an O beside a vacancy. Beside a charged defect that was alone, with no free carriers, the shifts would be roughly 0.2 eV higher for each positive charge and lower for each negative one, which can be 100% of them, and that isn't added. The few drawn atoms leave the zero of the shifts with a hole unsure by about 0.04 eV, or 8% of a shift of 0.5 eV. In five defects' cells, a cutoff of 600 eV or four k-points moved r²SCAN's shifts by at most 0.01 eV, or 2% of their mean size. Between gases, such shifts were within about 5% of those of PySCF with all electrons, though each metal had only two or three gases. No larger cell was tried, and no second code has repeated a film.", "lab_check": "Against hydroxyls' measured O 1s shifts in eight crystalline hydroxides and oxyhydroxides, r²SCAN's were 14% (0.16 eV) off on average, mostly too small, which passes our bar of 25%. LAK's and HSE06's were 12% off. In amorphous InGaZnO₄, ZnGa₂O₄ and ZnAl₂O₄, seven separations of O 1s from a metal's line, less the same in that metal's own oxide, were 92% (0.23 eV) off in r²SCAN, which misses that bar, though the sources themselves scatter by 0.1 to 0.3 eV. The shifts of metal–metal bonds in GaSe and InSe had the right sign and were 33% too small, but are too few for a test. No shift at a vacancy or a hydride was checked.", "series": "XPS shifts: single H atoms in oxygen vacancies in amorphous InGaZnO₄ (cooled at 270 K/ps)", "cell": {"name": "cell 4, site 84", "atoms_with_no_defect": "In24 Ga24 Zn24 O96", "side_Å": 12.87, "film's_density_g/cm³": 5.75}, "charge": "−1", "hydrogen_is": "H on metal", "metals_about_the_vacant_site_in_the_perfect_film": "InGaZn", "atoms_within_4_Å_of_the_defect_or_described_below,_by_their_numbers_in_this_cell,_xyz_in_Å": "the vacant site: 0.22 -0.38 0.11; H 167: 0.00 0.00 0.00; Zn 51: 0.47 -1.09 -1.16; Ga 34: -1.27 0.82 0.82; O 127: 1.41 -2.00 0.52; O 155: -2.34 0.29 -0.64; O 89: -0.26 2.41 0.70; O 78: -1.01 -0.14 2.54; In 20: 2.35 -0.81 1.93; O 110: 2.30 -1.12 -1.80; O 102: -1.04 -2.14 -1.97; O 83: -1.34 -2.90 1.06; In 19: -2.60 -1.84 -0.48; O 143: 0.26 2.15 -2.42; Ga 37: 0.56 3.09 -0.84; Ga 43: 0.49 -3.48 1.15; O 116: 2.98 1.14 1.66; Zn 59: -2.11 -1.79 2.57; O 119: -2.79 1.73 1.68; O 136: 2.38 2.94 -0.79; In 3: 2.70 -3.11 -1.19; O 128: 0.96 -0.12 -3.85; In 14: 1.60 -1.49 4.40", "about_this_form": ["A wider search in r²SCAN has since found a lower form at this site and charge.", "In r²SCAN this form's highest filled level lies over the conduction edge or within 0.3 eV of it, so in a larger cell the band may take its electrons.", "The perfect film here is a lower form of the cell, to which the search for this defect led, though the drawn atoms are the first form's.", "Its H is bonded as at charge +1, and metals nearby trap the two further electrons. Except in Ga-rich films with no In, such forms nearly always lie over their site's form at +1 in HSE06, even with the Fermi level at the conduction edge."], "atoms": [{"line": "O 1s of atom 128", "is": "the most changed O within 4 Å", "neighbours_(and_how_many_O_each_metal_has)": "Zn at 1.92 Å (5 O), Zn at 1.97 Å (4 O), In at 2.02 Å (5 O)", "from_the_defect_Å": 3.97, "in_the_perfect_film": "Zn at 1.97 Å (4 O), Zn at 2.00 Å (4 O), Zn at 2.06 Å (4 O), In at 2.13 Å (6 O)", "moved_from_there_Å": 0.44, "initial-state_shift_in_r²SCAN_eV": -0.57, "of_which_the_change_from_the_perfect_film_eV": -0.82, "shift_with_the_hole_eV": {"r²SCAN": -0.68, "LAK": -0.71, "HSE06": -0.7}}, {"line": "Zn 2p of atom 51", "is": "the nearest metal to an H on metal", "neighbours": "O at 1.94, 2.01 and 2.13 Å; H at 1.66 Å; nearest metal In at 3.02 Å", "from_the_defect_Å": 1.48, "in_the_perfect_film": "O at 1.95, 2.00, 2.00 and 2.07 Å; nearest metal In at 3.16 Å", "moved_from_there_Å": 0.59, "initial-state_shift_in_r²SCAN_eV": 0.43, "of_which_the_change_from_the_perfect_film_eV": 0.55, "shift_with_the_hole_eV": {"r²SCAN": 0.16, "LAK": 0.15, "HSE06": 0.15}}, {"line": "In 3d of atom 14", "is": "a metal with a share of the trapped electrons", "neighbours": "O at 2.19, 2.21, 2.22, 2.34 and 2.52 Å; nearest metal In at 2.66 Å", "from_the_defect_Å": 4.64, "in_the_perfect_film": "O at 2.12, 2.13, 2.16, 2.26, 2.28 and 2.38 Å; nearest metal Zn at 3.07 Å", "moved_from_there_Å": 0.09, "s_electrons_gained_in_r²SCAN": 0.16, "initial-state_shift_in_r²SCAN_eV": 0.03, "of_which_the_change_from_the_perfect_film_eV": -0.14, "shift_with_the_hole_eV": {"r²SCAN": -0.44, "LAK": -0.47, "HSE06": -0.51}}, {"line": "In 3d of atom 20", "is": "a metal with a share of the trapped electrons", "neighbours": "O at 2.07, 2.07 and 2.14 Å; nearest metal In at 2.66 Å", "from_the_defect_Å": 2.84, "in_the_perfect_film": "O at 2.05, 2.08, 2.13, 2.14 and 2.23 Å; nearest metal Zn at 3.16 Å", "moved_from_there_Å": 1.01, "s_electrons_gained_in_r²SCAN": 0.15, "initial-state_shift_in_r²SCAN_eV": -0.02, "of_which_the_change_from_the_perfect_film_eV": 0.23, "shift_with_the_hole_eV": {"r²SCAN": -0.46, "LAK": -0.54, "HSE06": -0.5}}], "other_atoms_within_4_Å": {"columns": "the atom (and its neighbours), its distance from the defect in Å, its initial-state shift in r²SCAN, and the change in that from the perfect film, in eV", "rows": ["Ga 34 (4 O and 1 H, was 5 O) 1.72 0.23 0.40", "O 127 (In2GaZn, was In2Ga) 2.05 -0.33 -0.33", "O 155 (InGa2) 2.44 -0.27 0.18", "O 89 (InGa2) 2.52 0.07 0.15", "O 78 (Ga2Zn) 2.74 0.36 0.26", "O 110 (InZn3, was In2Zn2) 2.92 -0.23 -0.42", "O 102 (In2Zn2) 3.00 0.19 0.14", "O 83 (InGa2Zn) 3.12 0.47 0.09", "In 19 (6 O) 3.22 0.06 0.04", "O 143 (Ga2Zn) 3.25 0.26 -0.12", "Ga 37 (4 O) 3.26 -0.06 -0.08", "Ga 43 (4 O) 3.28 -0.07 0.07", "O 116 (InGa2) 3.51 0.04 0.04", "Zn 59 (4 O) 3.67 0.13 0.15", "O 119 (InGa3) 3.68 -0.14 0.13", "O 136 (Ga2) 3.86 -0.51 -0.21", "In 3 (5 O) 3.91 -0.18 -0.11"]}, "initial-state_shifts_in_r²SCAN_of_the_cell's_95_O": {"mean_change_from_the_perfect_film_of_the_12_within_4_Å_eV": -0.08, "greatest_eV": {"here": 0.93, "at_the_same_sites_in_the_perfect_film": 0.89}, "number_over_+0.8_eV": {"here": 2, "at_the_same_sites_in_the_perfect_film": 2}}, "rough_addition_to_the_shifts_beside_the_defect_if_it_were_alone,_with_no_background_or_free_carriers,_as_a_point_charge_in_the_film's_calculated_static_permittivity_eV": -0.21, "mean_seconds_for_one_hole_on_16_vCPUs,_with_the_last_two_starting_from_r²SCAN's_orbitals": {"the start in PBEsol": 229, "r²SCAN": 434, "LAK": 627, "HSE06": 3028}, "run_times": ["r²SCAN ground state, with core levels and field gradients, in VASP, 2 runs (168 atoms): 589 to 602 s each on 16 vCPUs (AMD EPYC, Intel Xeon).", "single points with a core hole in r²SCAN, then LAK, then HSE06, in VASP, 4 runs (168 atoms): 3,698 to 4,982 s each on 16 vCPUs (AMD EPYC, Intel Xeon).", "LAK ground state, with core levels and field gradients, in VASP (168 atoms): 740 s on 16 vCPUs (Intel Xeon).", "HSE06 ground state, with core levels and field gradients, in VASP (168 atoms): 2,711 s on 16 vCPUs (Intel Xeon)."]}